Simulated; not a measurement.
{"property": "binding of a point defect to a dislocation", "host": "GaN", "host_structure": "wurtzite", "dislocation": "threading screw (c-type) dislocation", "burgers_vector": "[0001], 5.18 Å long", "line": "[0001]", "form": "a bonding that the learned potential proposed", "defect": "P in place of N", "series": ["Substitutes for N, and its vacancy, at the threading screw (c-type) dislocation in GaN, by defect", "P in place of N at the dislocations of GaN, by dislocation"], "definition": "The defect's energy in the perfect crystal less that at its best place found at the core, each over the same cell without it, so that a positive value means attraction. The defect is defined by the atoms added and removed, and may take any shape. The main value has the Fermi level at the middle of each method's own gap, and on each side the charge that HSE06 makes stable there, among those found. The cores' own bands keep their filling.", "cell": "A periodic cell of 672 atoms, 10.4 Å long along the line, has two straight dislocations of opposite sign. Each lies 18 Å from the nearest other, and the cell was strained to cancel its mean stress, except along the line. One dislocation takes the defect.", "method": "Plane-wave PAW DFT in our DFT code, at 0 K, with no vibrations or spin–orbit coupling. Every run has a cutoff of 330 eV (the middle of its fade, and below the program's default for many elements) and Gaussian smearing of 0.01 eV. r²SCAN relaxed the structures, at its own lattice. The values in HSE06 and a dielectric-dependent r²SCAN hybrid (18.4% exact exchange, which is 1/ε∞ in r²SCAN) are single points on those. Each supercell's energy follows our DFT code's search for lower electronic states, magnetic ones included. The reference is a perfect supercell of 672 atoms with the same length along the line. Forces are under 0.02 eV/Å, at the k-point (¼, ¼, ¼). Charged cells have Kumagai and Oba's correction, with r²SCAN's static permittivity (a mean of 9.9), and the two cells are aligned by the potential at the atoms farthest from the cores. A charge counts only where our own test finds its carriers bound to the defect, and not spread through the cell or along a core. A carrier that only a hybrid's own relaxation would trap is missed.", "search": "At the core the learned potential PET-MAD made 62 relaxations, from unlike sites and from random leaps. At each charge of the main search another learned potential relaxed 42 starts. DFT relaxed 15 structures: the lowest of those and some sites picked for their strain or bonding, and at other charges its own lowest and some with a bond opened. The perfect crystal was searched likewise, with 6 in DFT.", "known_errors": "This kind of calculation missed its small check against measurements. In Si, r²SCAN binds neutral O 44% and neutral B 90% more strongly than measured, and neutral Au 53% more weakly, though measurements average over sites. A weaker check of sites, mostly against images of nitride alloys, passed with 9 of 10: in eight cases in GaN, AlN and diamond (four from one experiment) r²SCAN puts the solute on the observed side of the core, as its size alone would, and in GaN it picks the dislocation that gathers more Al, but not the one that gathers more Mg. Binding energies in other hosts, and the charge levels, are unchecked. In 15 repeats, a cell with 1.8 times the atoms changed r²SCAN's binding by 0.025 eV (3%) on average, and by up to 0.08 eV (20%) for a charged dopant in GaAs. In 5, a longer line changed it by 0.016 eV (1%) on average. In 29 random cases, two searches from different seeds, one twice as wide and neither with exchanges of atoms, gave main values within 0.05 eV in 25. For a vacancy and an interstitial in SiC they differed by 0.6 and 0.7 eV (19 and 66%). In 6 cases the energy at some charge differed by over 0.1 eV, so the other charges and the levels are less sure. On 67 bindings in 14 semiconductors, r²SCAN in VASP differed by 0.024 eV (2%) on average, and at most by 0.18 eV (43%), for Cu in InP. That leaves out five in which VASP ended in another spin state, and those in which it gave no value. In 58 tests of r²SCAN, PBEsol and RPBE on small cells, these settings gave forces within 0.5% of those at 600 eV with the default cores.", "doubts": ["Some of these results are doubtful; see the notes after them."], "charge": {"at_the_core": 2, "in_the_perfect_crystal": 0}, "binding_energy_eV": {"r²SCAN": 3.2, "HSE06": 3.52, "dielectric-dependent r²SCAN hybrid": 3.58}, "by_charge": {"+2": {"r²SCAN in the perfect crystal": "1 N + 3 Ga at 1.92–2.24 Å, 0.0 μB, and metastable, as freeing carriers to a band gains 1.19 eV"}, "+1": {"r²SCAN at the core": "1 N at 1.69 Å, 1.0 μB", "r²SCAN in the perfect crystal": "4 Ga at 2.21–2.22 Å, 1.0 μB", "binding_eV": {"r²SCAN": 4.39, "HSE06": 4.84}}, "0": {"r²SCAN at the core": "2 N at 1.62–1.64 Å, 0.0 μB", "r²SCAN in the perfect crystal": "4 Ga at 2.20–2.21 Å, 0.0 μB", "binding_eV": {"r²SCAN": 3.11, "HSE06": 3.11}}, "−2": {"r²SCAN at the core": "leaves electrons in a band", "r²SCAN in the perfect crystal": "leaves electrons in a band"}}, "charge_levels": {"about": "Transitions between the charges that count, in eV above the perfect crystal's valence edge, so with no shallow, hydrogen-like ones. HSE06 has only the charges that r²SCAN makes stable in or near its gap, at the core or in the crystal. The core's are given only within the window in which the clean core stays neutral, as judged by the clean array's bands and by opening a bond to trap two carriers, with like trials of one.", "r²SCAN": {"crystal's_gap": 2.37, "in_the_perfect_crystal": "none found", "window": [1.02, 2.25], "at_the_core": {"+2/+1": 1.19, "+1/0": 1.27}, "binding_eV_with_the_Fermi_level_at_the_window's_ends": [3.53, 3.11]}, "HSE06": {"crystal's_gap": 3.21, "in_the_perfect_crystal": {"+1/0": 0.04}, "window": [1.36, 3.07], "at_the_core": {"+2/0": 1.81}, "binding_eV_with_the_Fermi_level_at_the_window's_ends": [4.01, 3.11]}}, "by_place": {"about": "r²SCAN's binding at each unlike place that it relaxed, with the charge 0 there and in the perfect crystal.", "columns": ["x from the core's middle (Å)", "y", "the clean site's volume (% over the crystal's)", "nearest atoms", "binding (eV)"], "rows": [[0.8, 0.2, -11.1, "2 N at 1.62–1.64 Å", 3.11], [0.2, -0.3, -3.9, "1 N at 1.73 Å", 2.99], [-1.1, 0.1, -11.1, "1 N at 1.68 Å", 2.62], [0.8, 0.4, -11.1, "2 N at 1.65–1.68 Å", 2.28], [1.6, 0.2, 7.3, "4 Ga at 2.19–2.41 Å", 1.19], [-9.3, 8.5, 0.0, "4 Ga at 2.20–2.21 Å", 0.02, "between the dislocations"]]}, "structures_in_r²SCAN": {"about": "Of the main states. Atoms are given in Å from the guest, with z along the line, and at the core y normal to {1-100}. The crystal's nearest neighbours are 1.95 Å apart. A Löwdin charge depends on its basis, and suits only a comparison of the two places.", "clean_core": {"period_ang": 5.18, "in_5.18_ang_of_line": {"rings_of_3_4_5_or_7_atoms": {"4": 2, "7": 12}, "atoms_without_their_four_usual_neighbours": {"Ga bonded to 1 Ga and 3 N": 2, "N bonded to 3 Ga and 1 N": 2}}, "shortest_and_longest_bonds_ang": {"Ga–N": [1.88, 2.18], "Ga–Ga": [2.25, 2.25], "N–N": [1.48, 1.48]}, "least_and_greatest_bond_angle_deg": [73, 135]}, "at_the_core": {"ang_from_the_core's_middle": 0.9, "clean_site's_Voronoi_volume_percent_over_the_crystal's": -11.1, "clean_site's_neighbours": {"Ga": 3, "N": 1}, "electron's_potential_energy_at_the_clean_site_over_the_far_atoms'_eV": -0.99, "ang_off_its_site": 2.4, "host_atoms_that_moved_over_0.3_bonds": 2, "Lowdin_charge_e": 1.06, "moment_added_to_the_cell_muB": 0.0, "charge_correction_eV": 0.2, "atoms": ["P 0.00 0.00 0.00", "N -0.15 -0.91 1.35", "N 0.96 -0.71 -1.16", "Ga 0.89 2.15 0.51", "Ga -2.29 0.34 -0.60", "Ga -0.82 -1.39 -1.79", "Ga 1.35 0.07 2.36", "Ga 2.73 -1.14 -0.57", "Ga -0.43 -2.83 1.13", "N -0.78 2.98 0.26", "Ga -2.25 1.83 1.26", "N 2.74 -0.87 1.40", "Ga 1.06 -0.08 -3.03", "N 0.97 1.96 2.39", "Ga -0.64 2.80 -1.68", "N -2.28 1.84 -1.90"]}, "in_the_perfect_crystal": {"nearest_atoms": "4 Ga at 2.20–2.21 Å", "ang_off_its_site": 0.02, "host_atoms_that_moved_over_0.3_bonds": 0, "Lowdin_charge_e": -0.21, "moment_added_to_the_cell_muB": 0.0, "relaxation_volume_from_the_cell's_pressure_ang3": 14.3, "atoms": ["P 0.00 0.00 0.00", "Ga 0.00 -2.08 0.74", "Ga -1.80 1.04 0.74", "Ga 1.80 1.04 0.74", "Ga 0.00 0.00 -2.21", "Ga 0.00 0.00 3.20", "N 1.63 0.94 -2.66", "N 0.00 -1.89 -2.66", "N -1.63 0.94 -2.66", "N -1.64 2.83 0.02", "N 3.27 0.01 0.02", "N 1.63 -2.84 0.02", "N -3.27 0.01 0.02", "N 1.64 2.83 0.02", "N -1.63 -2.84 0.02", "N 1.64 0.95 2.67", "N 0.00 -1.89 2.67", "N -1.64 0.95 2.67"]}}, "notes_on_the_results": {"doubts": ["Atoms over two bonds from the defect moved by up to 0.5 Å, so the core has shifted or been rebuilt, and the value holds for one defect in each 10 Å of line."]}, "run_times": ["r²SCAN relaxation of the host alone in the dipole's cell, with a search for lower electronic states, in our DFT code (672 atoms): 733 s on 32 vCPUs (AMD EPYC).", "a search of a defect's sites and shapes, with the learned potential PET-MAD, 2 runs (672 atoms): 434 to 487 s each on 16 vCPUs (AMD EPYC).", "r²SCAN relaxation of the defect in the dipole's cell, with a search for lower electronic states, in our DFT code, 15 runs (672 atoms): 855 to 5,729 s each on 32 vCPUs (AMD EPYC, Intel Xeon).", "relaxations with a learned potential, and not DFT, 8 runs (672 atoms): 4 to 13 s each on one shared H100.", "r²SCAN relaxation of the host after the guest has left, in the dipole's cell, with a search for lower electronic states, in our DFT code, 2 runs (672 atoms): 1,173 to 1,307 s each on 32 vCPUs (AMD EPYC).", "HSE06 single point of the defect in the dipole's cell, with a search for lower electronic states, in our DFT code, 3 runs (672 atoms): 83 to 92 s each on one H100.", "HSE06 single point of the host alone in the dipole's cell, with a search for lower electronic states, in our DFT code (672 atoms): 83 s on one H200.", "r²SCAN relaxation of carriers that the clean core traps, in the dipole's cell, with a search for lower electronic states, in our DFT code, 8 runs (672 atoms): 875 to 9,835 s each on 32 vCPUs (AMD EPYC, AMD EPYC 9755, Intel Xeon).", "HSE06 single point of carriers that the clean core traps, in the dipole's cell, with a search for lower electronic states, in our DFT code (672 atoms): 83 s on one H200.", "HSE06 single point of carriers that the clean core traps, in the dipole's cell, with a search for lower electronic states, in our DFT code, which lacked memory, which ended unfinished, 2 runs: 1,740 to 2,451 s each on 60 vCPUs (AMD EPYC).", "HSE06 single point of carriers that the clean core traps, in the dipole's cell, with a search for lower electronic states, in our DFT code, 2 runs (672 atoms): 4,085 to 4,305 s each on 32 vCPUs (Intel Xeon).", "dielectric-dependent r²SCAN hybrid single point of the defect in the dipole's cell, with a search for lower electronic states, in our DFT code (672 atoms): 107 s on one H100.", "dielectric-dependent r²SCAN hybrid single point of the host alone in the dipole's cell, with a search for lower electronic states, in our DFT code (672 atoms): 111 s on one H100.", "r²SCAN relaxation of the host alone in the perfect supercell, with a search for lower electronic states, in our DFT code (672 atoms): 531 s on 32 vCPUs (AMD EPYC).", "r²SCAN relaxation of the defect in the perfect supercell, with a search for lower electronic states, in our DFT code, 6 runs (672 atoms): 979 to 5,141 s each on 32 vCPUs (AMD EPYC, Intel Xeon).", "HSE06 single point of the defect in the perfect supercell, with a search for lower electronic states, in our DFT code, 2 runs (672 atoms): 87 to 136 s each on one H100.", "HSE06 single point of the host alone in the perfect supercell, with a search for lower electronic states, in our DFT code (672 atoms): 81 s on one H100.", "dielectric-dependent r²SCAN hybrid single point of the defect in the perfect supercell, with a search for lower electronic states, in our DFT code (672 atoms): 114 s on one H100.", "dielectric-dependent r²SCAN hybrid single point of the host alone in the perfect supercell, with a search for lower electronic states, in our DFT code (672 atoms): 99 s on one H200."]}